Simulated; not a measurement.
{"formula": "CsPt2Se3", "space_group": "R-3m", "property": "Seebeck coefficient against doping and temperature", "of": {"carriers": "electrons"}, "method": {"name": "Boltzmann equation at a constant relaxation time, on r²SCAN's bands with spin–orbit coupling and without rVV10", "program": "The DFT code and BoltzTraP2 26.3.1", "known_error": "In our only tests with gaps over 1 eV in r²SCAN, on three oxides and TiCoSb, whose gaps reach 2.2 eV, it fell short of all 14 measured coefficients, typically by a third."}, "notes": ["BoltzTraP2 interpolated the bands from 135 k-points that symmetry leaves distinct, and misses further points near the edges by about 1 meV.", "Each mass is that of one parabolic band with as many electrons and the same conductivity or Seebeck coefficient. Those are of the electrons alone, and count the undoped crystal's own among them.", "The values without an axis are for grains of all orientations side by side.", "While one sign of carrier conducts, the coefficient depends on how the relaxation time changes with energy, and not on its length. The second set of values has scattering in proportion to the density of states, which in doped crystals missed measurements by more, nearly always falling short, and sometimes had the wrong sign.", "The highest power factor is sought among the dopings of 10¹⁷ to 10²¹ per cm³ that give the coefficient the carriers' own sign, and leave the Fermi level within 0.5 eV of the gap.", "Doping only moves the Fermi level in the static crystal's bands, which is crude at 10²¹ per cm³. Phonon drag and polarons are left out, and whether the crystal can be so doped or so heated isn't calculated.", "The remaining notes are on the crystal's structure and ground state.", "The gap in r²SCAN+rVV10 is typically 20 to 30% too narrow, by our tests.", "With spin–orbit coupling a gap in r²SCAN+rVV10 is usually too narrow, so it needn't be nearer the real one than the gap without."], "caution": "Some of these results are doubtful; see the notes after them.", "values": {"net_doping_per_cm3": [1e+18, 1e+19, 1e+20, 1e+21], "seebeck_coefficient_microvolt_per_K": {"300 K": [-498, -302, -128, -33], "600 K": [-592, -395, -206, -61], "900 K": [-578, -446, -254, -85]}, "seebeck_coefficient_with_scattering_by_density_of_states_microvolt_per_K": {"300 K": [-443, -249, -85, 1], "600 K": [-532, -335, -148, -18], "900 K": [-557, -386, -194, -44]}, "seebeck_coefficient_by_axis_microvolt_per_K": {"a": {"300 K": [-499, -303, -130, -35], "600 K": [-594, -396, -208, -64], "900 K": [-580, -449, -257, -90]}, "c": {"300 K": [-494, -298, -124, -24], "600 K": [-582, -385, -195, -39], "900 K": [-569, -429, -235, -53]}}, "conductivity_over_relaxation_time_1e18_per_ohm_m_s": {"300 K": [0.063, 0.63, 6.0, 43], "600 K": [0.057, 0.57, 5.5, 39], "900 K": [0.064, 0.5, 4.8, 36]}, "conductivity_over_relaxation_time_by_axis_1e18_per_ohm_m_s": {"a": {"300 K": [0.079, 0.79, 7.6, 55], "600 K": [0.072, 0.72, 6.9, 51], "900 K": [0.082, 0.64, 6.2, 47]}, "c": {"300 K": [0.031, 0.31, 2.9, 17], "600 K": [0.027, 0.27, 2.5, 15], "900 K": [0.028, 0.22, 2.1, 13]}}, "undoped_seebeck_coefficient_microvolt_per_K": {"600 K": -660, "900 K": -486}, "undoped_seebeck_coefficient_with_scattering_by_density_of_states_microvolt_per_K": {"600 K": -871, "900 K": -597}, "undoped_seebeck_coefficient_by_axis_microvolt_per_K": {"a": {"600 K": -663, "900 K": -484}, "c": {"600 K": -642, "900 K": -499}}, "undoped_conductivity_over_relaxation_time_1e18_per_ohm_m_s": {"600 K": 0.00067, "900 K": 0.032}, "undoped_conductivity_over_relaxation_time_by_axis_1e18_per_ohm_m_s": {"a": {"600 K": 0.00084, "900 K": 0.042}, "c": {"600 K": 0.00032, "900 K": 0.014}}, "undoped_carriers_of_each_sign_per_cm3": {"600 K": 9900000000000000.0, "900 K": 5.6e+17}, "fermi_level_above_the_conduction_band_bottom_eV": {"300 K": [-0.09, -0.02, 0.06, 0.28], "600 K": [-0.23, -0.11, 0.03, 0.26], "900 K": [-0.38, -0.22, -0.03, 0.24]}, "conductivity_mass_in_electron_masses": {"300 K": [0.44, 0.45, 0.47, 0.66], "600 K": [0.49, 0.5, 0.52, 0.72], "900 K": [0.57, 0.57, 0.59, 0.79]}, "seebeck_mass_in_electron_masses": {"300 K": [1.0, 1.0, 1.1, 1.1], "600 K": [1.1, 1.1, 1.1, 1.0], "900 K": [1.1, 1.1, 1.1, 1.0]}, "highest_power_factor_over_relaxation_time_1e10_W_per_m_K2_s": {"300 K": 9.9, "600 K": 25, "900 K": 38}, "doping_at_that_power_factor_per_cm3": {"300 K": 9e+19, "600 K": 2e+20, "900 K": 3e+20}, "seebeck_coefficient_at_that_power_factor_microvolt_per_K": {"300 K": -133, "600 K": -148, "900 K": -164}, "gap_of_these_bands_eV": 1.04}, "structure": {"cell": {"a": 7.399, "c": 21.166}, "sites": [["Cs", "6c", 0, 0, 0.1995], ["Pt", "3a", 0, 0, 0], ["Pt", "9e", 0.5, 0, 0], ["Se", "18h", 0.1624, 0.8376, 0.6075]], "relaxed_in": "r²SCAN+rVV10", "starting_structure": "a calculated one from the Materials Project"}, "ground_state": {"method": "r²SCAN+rVV10", "program": "dft", "energy_above_hull_meV_per_atom": 0, "magnetic_order": "none"}, "notes_on_the_results": {"notes": ["The undoped crystal's own electrons and holes change the coefficient by 10 μV/K or more up to 10¹⁸ per cm³ at 900 K, and the second set's often at heavier doping and lower temperature too. Those values hang on the gap, and on giving electrons and holes the same relaxation time. r²SCAN usually makes a gap too narrow. HSE06 gives these bands a gap of 1.59 eV.", "The bands have a gap of 1.04 eV, against a gap of 1.22 eV without spin–orbit coupling.", "Within 0.3 eV of their bottom, the conduction bands have minima at the zone-boundary point k = (0, 0.5, 1) (3 valleys). Here k is in the reciprocal axes of the conventional cell. Valleys with a barrier of under 15 meV between them count as one.", "The undoped values hang on the gap, and the coefficient above all on the assumption that electrons and holes have the same relaxation time. At 600 K they hold only for a perfect crystal, since a real one's defects can outnumber so few carriers. At 600 K the coefficient can be tens of μV/K off, since the sums count no state over 18 kT from the Fermi level. At 300 K the gap is too wide for the sums to give them."]}, "run_times": {"this_property": ["r²SCAN single point, 2 runs (12 atoms): 9 s (3×3×3 k-mesh) and 18 s (5×5×5 k-mesh) on 4 vCPUs (AMD EPYC).", "r²SCAN single point with band energies, 2 runs (12 atoms, 3×3×3 k-mesh): 12 s (bands at 16 k-points) and 17 s (bands at 40 k-points) on 4 vCPUs (AMD EPYC).", "r²SCAN+SOC single point with band energies, 3 runs (12 atoms, 3×3×3 k-mesh): from 15 s (bands at 19 k-points) to 33 s (bands at 81 k-points) on 16 vCPUs (AMD EPYC), summing to 75 s.", "BoltzTraP2, band interpolation and Boltzmann transport (12 atoms, 13 bands, 135 irreducible k-points): 5 s on 4 vCPUs (Intel Xeon).", "BoltzTraP2, band interpolation and search for valleys (12 atoms, 13 bands, 135 irreducible k-points): 2 s on 4 vCPUs (Intel Xeon).", "Together these used 24 vCPU-minutes."]}}